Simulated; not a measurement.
{"formula": "Sc4C2O", "space_group": "R-3m", "property": "optical response and colour of a metal", "method": {"name": "r²SCAN", "program": "dft", "known_error": "In our tests on 21 metals, its reflectance near 633 nm missed the measured one by 4 percentage points in the median, but by 19 to 28 in copper, TiN and AuAl₂, and in an earlier test by 38 in VN."}, "notes": ["The spectrum is that of independent particles, without local fields or spin–orbit coupling. The free electrons' damping isn't calculated, but taken as 0.1 eV. The transitions between bands are smeared by 0.1 eV, and their lifetimes, which would smooth peaks and dips, are left out.", "A reflectance is a flat surface's at normal incidence, and the colour is that of its mirror reflection in daylight. They and ε are means over polarisations. The film is free-standing and has that mean ε, and the sunlight is AM1.5G. The sphere is far smaller than the wavelength, and a value for a range is a mean over photon energy. The dip is the lowest clear local minimum from 390 to 750 nm, and its place is only rough.", "The lowest plasmon is taken as the first energy at which ε₁ rises through zero with an ε₂ under 2, or under 5 if that zero is sharp. The strongest peak of energy loss can lie far higher."], "values": {"unscreened_plasma_energy_of_free_electrons_eV": 2.74, "least_unscreened_plasma_energy_over_polarisations_eV": 0.87, "polarisation_of_plasmon_and_onset": "across c", "lowest_plasmon_eV": 7.31, "interband_onset_eV": null, "reflectance_percent": {"450 nm": 33, "550 nm": 34, "633 nm": 27, "650 nm": 26}, "permittivity_at_633_nm": {"ε1": 7.1, "ε2": 5.2}, "dip_in_reflectance": {"wavelength_nm": 670, "reflectance_percent": 25}, "interband_ε2": {"0.5 eV": 12, "0.75 eV": 19, "1 eV": 14, "1.25 eV": 6.6, "1.5 eV": 5.7, "2 eV": 5.6, "3 eV": 8.0, "5 eV": 6.7}, "colour_CIELAB": {"L*": 64, "a*": -3, "b*": -1, "C*": 3}, "sunlight_absorbed_by_an_opaque_piece_percent": 63, "daylight_through_a_10_nm_film_percent": 46, "width_of_hyperbolic_range_eV": 0.3, "absorption_of_a_small_sphere_in_water_um2_per_um3": {"400 to 700 nm": 15, "700 to 1350 nm": 12}, "mean_interband_ε2_from_800_to_2500_nm": 12}, "structure": {"cell": {"a": 3.275, "c": 32.871}, "sites": [["Sc", "6c", 0, 0, 0.1164], ["Sc", "6c", 0, 0, 0.2926], ["C", "6c", 0, 0, 0.4138], ["O", "3a", 0, 0, 0]], "relaxed_in": "r²SCAN", "starting_structure": "a calculated one from the Alexandria database"}, "ground_state": {"method": "r²SCAN", "program": "dft", "energy_above_hull_meV_per_atom": 24, "magnetic_order": "none"}, "notes_on_the_results": {"notes": ["The free electrons' plasma energy is 2.74 eV (3.3 across c and 0.9 along c). The plasmon is given for light polarised across c, where the crystal conducts best. That polarisation's ε₁ first rises through zero at 1.27 eV, but with an ε₂ of 4.7 that is too damped to count as a plasmon. With such a loss a zero counts only if its width is under a fifth of its energy, and this one's width is 0.32 eV. The lowest zero that is sharp, or has little loss, is the plasmon at 7.31 eV. By axis, the lowest plasmons are: 7.31 eV (a zero at 1.27 eV is too damped) across c and none under 8 eV (a zero at 0.10 eV is too damped) along c.", "Up to 8 eV, the mean ε₂ of the transitions between bands has local peaks of 20 at 0.8 eV, 8.9 at 2.8 eV and 9.0 at 4.3 eV. For light polarised across c, the ε₂ of the transitions between bands is already over 1 at 0.3 eV, the lowest energy that is looked at, so no onset is given. A clear window, in which it stays under 1 just above the plasmon, is looked for only where the plasmon lies under 5 eV.", "Between 0.5 and 5 eV, a small sphere of it in water absorbs with its most prominent peak at 1.22 eV, where its cross-section for each volume is 18 μm² per μm³ and ε is −1.4 + 5.3i for the polarisation that absorbs most. By 5 eV that cross-section has risen further, to 47. The sphere's plasmon needs ε₁ near −3.5 and a small ε₂.", "From 0.3 eV, the lowest energy that is looked at, to 0.60 eV the crystal is hyperbolic: ε₁ is negative for one polarisation and positive for another, and in both larger in size than ε₂. The loss matters least at 0.44 eV, where ε is −44 + 29i across c and 23 + 10i along c. Its upper end is set by the negative ε₁, and just beyond it ε is −17 + 17i across c."]}, "run_times": {"this_property": ["r²SCAN single point with independent-particle optics (7 atoms, 675 k-points, 82 bands, k·p interpolation between the k-points): 40 s on 4 vCPUs (AMD EPYC)."]}}